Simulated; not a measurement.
{"formula": "MnSeS", "space_group": "C2/m", "property": "magnetic ground state among collinear orders", "method": {"name": "r²SCAN+rVV10", "program": "dft", "known_error": "On metals of V to Ni other than oxides and halides in our tests, it told rightly whether a magnet has a net moment or is an antiferromagnet in 82 of 96, made strong magnets' net moments 14% too large on average, and gave moments to 13 of 22 that have no magnetic order. Its competing phases and elements may have used any of our builds. Put on one zero, their energies agreed within 0.13 meV per atom in nine of ten, but about one magnetic run in fifty ended in another state."}, "notes": ["The moments are spins alone, and a site's is that within a sphere whose radius is about 0.4 of its atom's shortest bond.", "A label such as Mn1 counts that element's sites, in the structure's order.", "The polarisation is averaged over about 0.1 eV.", "Moments that are too large can reverse the polarisation's sign, as they do in iron.", "In our tests, without rVV10, r²SCAN made most magnetic metals' net moments too large, a few by over half. A weak moment can be several times too large, and even a large one may not be real.", "Without a U, r²SCAN+rVV10 can turn an insulating sulfide or selenide with moments into a metal, as r²SCAN did GaV₄S₈ in our tests, though most such metals had no gap in HSE06 either.", "r²SCAN's large moments on Mn made several metals' volumes over 5% too large in our tests."], "caution": "Some of these results are doubtful; see the notes after them.", "structure": {"cell": {"a": 11.991, "b": 3.432, "c": 5.965, "beta": 98.38}, "sites": [["Mn", "2a", 0, 0, 0], ["Mn", "2d", 0, 0.5, 0.5], ["Se", "4i", 0.1235, 0, 0.3704], ["S", "4i", 0.3943, 0, 0.138]], "relaxed_in": "r²SCAN+rVV10", "starting_structure": "a calculated one from the Alexandria database"}, "values": {"magnetic_order": "ferromagnetic", "kind_of_order_is_decided_in_this_method": false, "net_moment_μB_per_formula_unit": 3.0, "magnetisation_T": 0.58, "site_moments_μB": {"Mn1": 3.1, "Mn2": 3.08, "Se": -0.13, "S": -0.1}, "spin_polarisation_at_fermi_level_percent": 96, "list_of_orders": [{"order": "parallel spins", "energy_meV_per_magnetic_atom": 0}, {"order": "spins opposed in none of the Mn1–Mn1 pairs at 3.43 Å, none of the Mn2–Mn2 pairs at 3.43 Å, none of the Mn1–Mn2 pairs at 3.44 Å and all of the Mn1–Mn1 pairs at 6.24 Å", "energy_meV_per_magnetic_atom": 0.4}, {"order": "spins opposed in half of the Mn1–Mn1 pairs at 3.43 Å, half of the Mn2–Mn2 pairs at 3.43 Å, 1/4 of the Mn1–Mn2 pairs at 3.44 Å and 1/4 of the Mn1–Mn1 pairs at 6.24 Å", "energy_meV_per_magnetic_atom": 5.7}, {"order": "spins opposed in all of the Mn1–Mn1 pairs at 3.43 Å, none of the Mn2–Mn2 pairs at 3.43 Å, half of the Mn1–Mn2 pairs at 3.44 Å and half of the Mn1–Mn1 pairs at 6.24 Å", "energy_meV_per_magnetic_atom": 22}]}, "ground_state": {"method": "r²SCAN+rVV10", "program": "dft", "energy_above_hull_meV_per_atom": 10}, "notes_on_the_results": {"notes": ["By their coarse meshes of k-points, the list's energies can be several meV off.", "The magnetic order is undecided, since the lowest states are too close to rank with confidence. One of them has opposed spins and no net moment, and the values are for another.", "No state is clearly lower than this one, of those found from 17 collinear starts. The list's distances and energies, per Mn, are from rougher runs with fewer k-points, on the structure relaxed from parallel spins. With the two compared states relaxed and with the full k-points, the best other state (spins opposed in half of the Mn1–Mn1 pairs at 3.43 Å, half of Mn2–Mn2 at 3.43 Å, 1/4 of Mn1–Mn2 at 3.44 Å and 1/4 of Mn1–Mn1 at 6.24 Å) lies 0.3 meV per Mn lower. That is so slight that parallel spins are shown by convention. The list leaves out further states, from +6.9 up.", "The minority spin has a gap of 0.23 eV, with the Fermi level within 0.05 eV of its lower edge."]}}